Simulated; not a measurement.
{"formula": "Sr3MgTc2O9", "space_group": "P-3m1", "property": "refractive index and optical absorption", "method": {"name": "r²SCAN by independent particles, moved to HSE06's gap, without excitons, local fields, phonons or spin–orbit coupling", "program": "dft", "known_error": "Our tests don't cover a spectrum that fails its checks."}, "notes": ["Optical spectrum by independent particles, in the DFT code with r²SCAN, without excitons, local fields, phonons or spin–orbit coupling. Every transition is moved up by 1.27 eV, which makes the least direct gap 1.35 eV, as in HSE06. That is also its band gap.", "The remaining notes are on the crystal's structure and ground state.", "r²SCAN can choose the wrong magnetic order, or give one to a crystal that really has none."], "caution": "Some of these results are doubtful; see the notes after them.", "values": {"refractive_index_at_589_nm": null, "onset_of_direct_absorption_at_1_per_μm_eV": null}, "structure": {"cell": {"a": 5.57, "c": 6.835}, "sites": [["Sr", "1a", 0, 0, 0], ["Sr", "2d", "1/3", "2/3", 0.3424], ["Mg", "1b", 0, 0, 0.5], ["Tc", "2d", "1/3", "2/3", 0.8306], ["O", "3e", 0.5, 0, 0], ["O", "6i", 0.171, 0.829, 0.6733]], "relaxed_in": "r²SCAN", "starting_structure": "a calculated one from the Alexandria database"}, "ground_state": {"method": "r²SCAN", "program": "dft", "energy_above_hull_meV_per_atom": 0, "magnetic_order": "antiferromagnetic", "kind_of_order_is_decided_in_this_method": false}, "notes_on_the_results": {"notes": ["The unshifted direct gap is under 0.15 eV. The dipoles grow as one over that gap, and a shift doesn't shrink them, so the absorption near the edge can be far too high. So none of the figures in these notes is given as a value.", "The transition across r²SCAN's least direct gap is forbidden or nearly so: its Kane energy 2|p|²/m is under 0.01 eV. No transition at that point up to 3.0 eV higher has a mean Kane energy of 1 eV.", "Averaged over polarisations, absorption reaches 1 per μm (10⁴ cm⁻¹) at 1.35 eV, which is 0.01 eV above the band gap of 1.35 eV, and 10 per μm at 1.53 eV. At 589 nm (2.10 eV) it is 60 per μm.", "Some polarisation reaches 1 per μm at 1.35 eV, and at 1.57 eV all of them do, a spread of 0.21 eV. By axis, it is first reached at 1.36 eV across c and 1.35 eV along c.", "Up to 8 eV, the mean ε₂, smoothed by 0.1 eV, has 5 peaks, of which the lowest in energy and the most prominent are 33 at 1.7 eV, 5.7 at 2.7 eV, 5.3 at 3.1 eV and 5.0 at 5.2 eV.", "With the ions held, the mean permittivity is 11.33 in the static limit, for a long-wave index of 3.37 and a birefringence of 1.881. At 589 nm the mean refractive index is 1.80 (2.31 across c and 0.61 along c), with a birefringence of 1.582. That photon's energy lies above the direct gap, so the index there is the real part of a complex one, and can change fast with the wavelength. The mean index rises by 0.1014 from 656 to 486 nm, for an Abbe number of 7.6, which doesn't count, since the crystal absorbs at or near those wavelengths.", "Sunlight (AM1.5G) offers 34.8 mA/cm² above the band gap of 1.35 eV, of which a film 500 nm thick on a mirror, with no reflection at its front, absorbs 34.3. With only the radiative loss of a perfect absorber with that gap, the film's efficiency would be 33.2%.", "The shift exceeds the gap that it corrects, so the strength of the absorption near the edge is uncertain. In a magnet one shift for all transitions is crude, and those within an ion's own shell, which colour many such crystals, are missing. Its magnetic order, with its orbitals, has less symmetry than the given structure, and so adds to any difference between polarisations. Domains, or warmth, would average that part out.", "The order of its spins splits polarisations that the given structure makes alike, so the spread of the onsets is unsure, and the birefringence may owe something to that order.", "HSE06 can hold up moments and open a false gap in a compound of a 4d or 5d metal that is really a metal, as many ruthenates and molybdates are.", "The remaining notes are on the crystal's structure and ground state.", "The magnetic order is in doubt, since the runs that ranked the orders may have filled the orbitals differently.", "In its magnetic order, a distortion strains the crystal by up to 1.7% and shifts atoms by up to 0.02 Å, which is averaged out in the structure that is given.", "Without a U, the gap in r²SCAN of a compound with moments on an open d shell can be several times too narrow."]}, "run_times": {"this_property": ["HSE06 single point with band energies, 2 runs (30 atoms, 30 k-points, bands at 8 k-points, spin-polarised): 98 s to 2.5 min each on 16 vCPUs.", "PBEsol+U single point, 6 runs (30 atoms, 12 k-points, spin-polarised): 9 to 18 s each on 4 vCPUs, summing to 83 s.", "PBEsol+U search for the lowest filling of the orbitals (30 atoms, 12 k-points, spin-polarised, light settings): 4.8 min on 4 vCPUs (Intel Xeon).", "r²SCAN single point with independent-particle optics (30 atoms, 432 k-points, 257 bands, k·p interpolation between the k-points, spin-polarised): 6.5 min on 16 vCPUs (Intel Xeon).", "r²SCAN single point with independent-particle optics (30 atoms, 432 k-points, 1 k-point for the optics, 85 empty bands, spin-polarised): 1.9 min on 16 vCPUs (Intel Xeon).", "Together these used 3.7 vCPU-hours."]}}